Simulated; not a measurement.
{"formula": "Ba2YInS5", "space_group": "Cmc2_1", "property": "Bader charges", "method": {"name": "r²SCAN+rVV10, with Bader's analysis of the density", "program": "our DFT code", "known_error": "In our tests on over 100 crystals, our DFT code's and VASP's mean charges of an element differed by 0.01 e in the median, and by about 0.3 e at most, in perchlorates, where our DFT code's match a calculation with all the electrons."}, "notes": ["Sites are numbered by element in the order of the structure's list, and are given only where an element's atoms differ by 0.05 e or more.", "A Bader charge is not an oxidation state: in a salt it's usually smaller, and in an alloy it also counts how the atoms share the space.", "Our own script averages the atoms' charges, and gives any maximum of the density on a bond between two like atoms of a non-metal or metalloid to those atoms.", "The remaining notes are on the crystal's structure and ground state.", "The gap in r²SCAN+rVV10 is typically 20 to 30% too narrow, by our tests."], "structure": {"cell": {"a": 4.12, "b": 17.97, "c": 12.887}, "sites": [["Ba", "4a", 0, 0.115, 0], ["Ba", "4a", 0, 0.1343, 0.3705], ["Y", "4a", 0, 0.2121, 0.6645], ["In", "4a", 0, 0.4518, 0.2411], ["S", "4a", 0, 0.0508, 0.6323], ["S", "4a", 0, 0.2893, 0.0269], ["S", "4a", 0, 0.3154, 0.3087], ["S", "4a", 0, 0.3581, 0.6821], ["S", "4a", 0, 0.4944, 0.9116]], "relaxed_in": "r²SCAN+rVV10", "starting_structure": "a calculated one from the Alexandria database"}, "values": {"mean_charges_e": {"Ba": 1.49, "Y": 2.02, "In": 1.3, "S": -1.26}, "charges_of_unlike_sites_e": {"S1": -1.05, "S2": -1.38, "S3": -1.32, "S4": -1.39, "S5": -1.15}, "mean_basin_volumes_Å3": {"Ba": 25.9, "Y": 14.7, "In": 18.0, "S": 30.8}}, "ground_state": {"method": "r²SCAN+rVV10", "program": "our DFT code", "energy_above_hull_meV_per_atom": 5, "magnetic_order": "none"}, "run_times": {"this_property": ["Our DFT code, r²SCAN+rVV10 single point with Bader charges (18 atoms, 120 k-points): 21 s on 16 vCPUs (AMD EPYC)."]}}